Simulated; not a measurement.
{"formula": "BaAuSi", "space_group": "P-6m2", "property": "electric field gradients and quadrupole couplings", "method": {"name": "r²SCAN", "program": "dft", "known_error": "These runs use's own PAW data, which differ from the ground state's."}, "notes": ["The gradients are for atoms at rest. Vzz is the tensor's principal value of largest size. A coupling is the size of eQVzz/h, for the isotope's tabulated quadrupole moment Q (Stone, IAEA, INDC(NDS)-0833, 2021).", "Spin–orbit coupling is left out, which can move the gradients at and beside Au. In our tests it moved some heavy elements' by next to nothing, and Bi's in Bi₂Se₃ by over half."], "caution": "Some of these results are doubtful; see the notes after them.", "structure": {"cell": {"a": 4.332, "c": 5.023}, "sites": [["Ba", "1a", 0, 0, 0], ["Au", "1d", "1/3", "2/3", 0.5], ["Si", "1f", "2/3", "1/3", 0.5]], "relaxed_in": "r²SCAN", "starting_structure": "a calculated one from the Materials Project"}, "values": {"sites": {"Ba": {"Vzz_1e21_V_per_m2": -11.7, "asymmetry": 0.0, "isotope": "137Ba", "quadrupole_coupling_size_MHz": 66.8, "highest_NQR_line_MHz": 33.4}, "Au": {"Vzz_1e21_V_per_m2": 29.5, "asymmetry": 0.0, "Vzz_axis": "along c", "isotope": "197Au", "quadrupole_coupling_size_MHz": 390, "highest_NQR_line_MHz": 195}, "Si": {"Vzz_1e21_V_per_m2": -2.23, "asymmetry": 0.0}}}, "ground_state": {"method": "r²SCAN", "program": "dft", "energy_above_hull_meV_per_atom": 48, "magnetic_order": "none"}, "notes_on_the_results": {"notes": ["By Löwdin's projections in the DFT code, Au's d orbitals hold 9.57 electrons, and dxy + dx²−y² − (dxz + dyz)/2 − dz² is −0.09, with z along the axis of Vzz. These counts move charge from anions to cations, so they compare only between sites with like neighbours, and to about 0.03 electron. A positive imbalance makes Vzz more positive, but uneven p orbitals, which aren't counted, often outweigh it.", "The gradient at Au is less sure than the known error says. Those of linear gold(I) were 11 to 38% too small, and those of square-planar gold(III) up to 1.9 mm/s off, most of all where the measured one is near zero.", "At Ba and Si, a coarser mesh of k-points may change the gradient by up to a quarter, or by 0.04 × 10²¹ V/m² where it is small.", "The remaining notes are on the crystal's structure and ground state.", "Another structure of this formula, one from Alexandria in space group P2_13, lies 35 meV per atom below the crystal."]}, "run_times": {"this_property": ["r²SCAN single point with electric field gradients (3 atoms, 14,872 k-points): 65 s on 4 vCPUs (Intel Xeon).", "r²SCAN single point with electric field gradients on a coarser k-mesh as a check (3 atoms, 5,776 k-points): 14 s on 4 vCPUs (Intel Xeon).", "r²SCAN single point (3 atoms, 2,925 k-points): 34 s on 4 vCPUs (Intel Xeon).", "Together these used 7.5 vCPU-minutes."]}}